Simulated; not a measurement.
{"formula": "AgAlSnTe4", "space_group": "I-4", "property": "Seebeck coefficient against doping and temperature", "of": {"carriers": "electrons"}, "method": {"name": "Boltzmann equation at a constant relaxation time, on r²SCAN's bands with spin–orbit coupling and without rVV10", "program": "The DFT code and BoltzTraP2 26.3.1", "known_error": "In our tests on 18 doped crystals with gaps under 1 eV in r²SCAN, it missed 76 measured coefficients by 24 μV/K in the median, and nine in ten by under 100."}, "notes": ["BoltzTraP2 interpolated the bands from 143 k-points that symmetry leaves distinct, and misses further points near the edges by about 1 meV.", "The undoped values hang on the gap, and the coefficient above all on the assumption that electrons and holes have the same relaxation time. At 300 and 600 K they hold only for a perfect crystal, since a real one's defects can outnumber so few carriers. At 300 K the coefficient can be tens of μV/K off, since the sums count no state over 18 kT from the Fermi level.", "Each mass is that of one parabolic band with as many electrons and the same conductivity or Seebeck coefficient. Those are of the electrons alone, and count the undoped crystal's own among them.", "The values without an axis are for grains of all orientations side by side.", "While one sign of carrier conducts, the coefficient depends on how the relaxation time changes with energy, and not on its length. The second set of values has scattering in proportion to the density of states, which in doped crystals missed measurements by more, nearly always falling short, and sometimes had the wrong sign.", "Doping only moves the Fermi level in the static crystal's bands, which is crude at 10²¹ per cm³. Phonon drag and polarons are left out, and whether the crystal can be so doped or so heated isn't calculated.", "The remaining notes are on the crystal's structure and ground state.", "r²SCAN+rVV10 puts Cu's and Ag's filled d levels too high, so such a compound's gap is typically 0.6 to 1.1 eV too narrow, and can close.", "With spin–orbit coupling a gap in r²SCAN+rVV10 is usually too narrow, so it needn't be nearer the real one than the gap without."], "caution": "Some of these results are doubtful; see the notes after them.", "values": {"net_doping_per_cm3": [1e+18, 1e+19, 1e+20, 1e+21], "seebeck_coefficient_microvolt_per_K": {"300 K": [-377, -190, -60, -40], "600 K": [-467, -280, -120, -70], "900 K": [-214, -338, -180, -90]}, "seebeck_coefficient_with_scattering_by_density_of_states_microvolt_per_K": {"300 K": [-323, -140, -23, 17], "600 K": [-403, -216, -53, 25], "900 K": [-219, -259, -89, 21]}, "seebeck_coefficient_by_axis_microvolt_per_K": {"a": {"300 K": [-378, -190, -60, -44], "600 K": [-466, -281, -122, -77], "900 K": [-161, -338, -184, -97]}, "c": {"300 K": [-376, -188, -59, -34], "600 K": [-468, -278, -118, -61], "900 K": [-294, -338, -175, -81]}}, "conductivity_over_relaxation_time_1e18_per_ohm_m_s": {"300 K": [0.066, 0.64, 5.3, 29], "600 K": [0.059, 0.57, 4.8, 27], "900 K": [0.12, 0.49, 4.2, 25]}, "conductivity_over_relaxation_time_by_axis_1e18_per_ohm_m_s": {"a": {"300 K": [0.054, 0.53, 4.4, 26], "600 K": [0.049, 0.47, 4.1, 24], "900 K": [0.11, 0.42, 3.6, 22]}, "c": {"300 K": [0.089, 0.87, 7.0, 36], "600 K": [0.078, 0.76, 6.4, 33], "900 K": [0.14, 0.65, 5.5, 30]}}, "undoped_seebeck_coefficient_microvolt_per_K": {"300 K": 101, "600 K": -45, "900 K": -54}, "undoped_seebeck_coefficient_with_scattering_by_density_of_states_microvolt_per_K": {"300 K": 364, "600 K": -16, "900 K": -111}, "undoped_seebeck_coefficient_by_axis_microvolt_per_K": {"a": {"300 K": 313, "600 K": 61, "900 K": 12}, "c": {"300 K": -374, "600 K": -239, "900 K": -167}}, "undoped_conductivity_over_relaxation_time_1e18_per_ohm_m_s": {"300 K": 1e-05, "600 K": 0.0079, "900 K": 0.1}, "undoped_conductivity_over_relaxation_time_by_axis_1e18_per_ohm_m_s": {"a": {"300 K": 1e-05, "600 K": 0.0077, "900 K": 0.099}, "c": {"300 K": 9.3e-06, "600 K": 0.0084, "900 K": 0.12}}, "undoped_carriers_of_each_sign_per_cm3": {"300 K": 67000000000000.0, "600 K": 7.4e+16, "900 K": 1.2e+18}, "fermi_level_above_the_conduction_band_bottom_eV": {"300 K": [-0.05, 0.02, 0.17, 0.46], "600 K": [-0.16, -0.03, 0.14, 0.44], "900 K": [-0.25, -0.11, 0.1, 0.41]}, "conductivity_mass_in_electron_masses": {"300 K": [0.43, 0.44, 0.53, 0.97], "600 K": [0.49, 0.49, 0.58, 1.0], "900 K": [0.58, 0.59, 0.67, 1.1]}, "seebeck_mass_in_electron_masses": {"300 K": [0.4, 0.41, 0.44, 1.3], "600 K": [0.43, 0.43, 0.49, 1.2], "900 K": [0.5, 0.51, 0.58, 1.1]}, "highest_power_factor_over_relaxation_time_1e10_W_per_m_K2_s": {"300 K": 4.7, "600 K": 13, "900 K": 21}, "doping_at_that_power_factor_per_cm3": {"300 K": 1e+21, "600 K": 1e+21, "900 K": 8e+20}, "seebeck_coefficient_at_that_power_factor_microvolt_per_K": {"300 K": -40, "600 K": -70, "900 K": -97}, "with_a_coefficient_of_at_least_100_microvolt_per_K": {"highest_power_factor_over_relaxation_time_1e10_W_per_m_K2_s": {"300 K": 2.5, "600 K": 7.1, "900 K": 21}, "doping_at_that_power_factor_per_cm3": {"300 K": 2e+19, "600 K": 2e+20, "900 K": 7e+20}, "seebeck_coefficient_at_that_power_factor_microvolt_per_K": {"300 K": -138, "600 K": -100, "900 K": -101}}, "gap_of_these_bands_eV": 0.58}, "structure": {"cell": {"a": 6.252, "c": 11.812}, "sites": [["Ag", "2a", 0, 0, 0], ["Al", "2c", 0, 0.5, 0.25], ["Sn", "2b", 0, 0, 0.5], ["Te", "8g", 0.2382, 0.2608, 0.6424]], "relaxed_in": "r²SCAN+rVV10", "starting_structure": "a calculated one, made by putting other elements into a structure from the Materials Project or the Crystallography Open Database and relaxing it with the learned potential PET-OMat"}, "ground_state": {"method": "r²SCAN+rVV10", "program": "dft", "energy_above_hull_meV_per_atom": 8, "magnetic_order": "none"}, "notes_on_the_results": {"notes": ["The undoped crystal's own electrons and holes change the coefficient by 10 μV/K or more up to 10¹⁹ per cm³ at 900 K, and the second set's often at heavier doping and lower temperature too. Those values hang on the gap, and on giving electrons and holes the same relaxation time. r²SCAN usually makes a gap too narrow. HSE06 gives these bands a gap of 0.96 eV.", "The bands have a gap of 0.58 eV, against a gap of 0.80 eV without spin–orbit coupling.", "Within 0.3 eV of their bottom, the conduction bands have minima at the zone-boundary point k = (0, 0, 1) (one valley). Here k is in the reciprocal axes of the conventional cell. Valleys with a barrier of under 15 meV between them count as one.", "The highest power factor is sought among the dopings of 10¹⁷ to 10²¹ per cm³ that give the coefficient the carriers' own sign, and leave the Fermi level within 0.5 eV of the gap. At 300 and 600 K it is still rising at one of those limits. At 300, 600 and 900 K its coefficient is under 100 μV/K in size, so the carriers' own conduction of heat would leave a poor thermoelectric."]}, "run_times": {"this_property": ["r²SCAN single point, 2 runs (7 atoms): 6 s (36 k-points) and 10 s (200 k-points) on 4 vCPUs.", "r²SCAN single point with band energies, 2 runs (7 atoms, 5×5×5 k-mesh): 6 s (bands at 6 k-points) and 19 s (bands at 87 k-points) on 4 vCPUs (AMD EPYC).", "r²SCAN+SOC single point with band energies, 3 runs (7 atoms, 75 k-points): from 16 s (bands at 34 k-points) to 32 s (bands at 106 k-points) on 16 vCPUs (AMD EPYC), summing to 66 s.", "r²SCAN+SOC single point with band energies (7 atoms, 75 k-points, bands at 3 k-points): 28 s on 4 vCPUs (AMD EPYC).", "BoltzTraP2, band interpolation and Boltzmann transport (7 atoms, 8 bands, 143 irreducible k-points): 8 s on 4 vCPUs (Intel Xeon).", "BoltzTraP2, band interpolation and search for valleys (7 atoms, 8 bands, 143 irreducible k-points): 8 s on 4 vCPUs (Intel Xeon).", "Together these used 23 vCPU-minutes."]}}